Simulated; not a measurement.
{"material": "amorphous Sc₀.₉Mg₀.₁O₁.₄₅ on monolayer MoTe₂", "family": "amorphous insulators on monolayer channels", "design": {"channel": "MoTe2", "host": "Sc", "guest": "Mg", "share": 0.1, "nitrogen": 0}, "what": "one periodic stack of amorphous Sc₀.₉Mg₀.₁O₁.₄₅ and monolayer MoTe₂, with two interfaces", "formula": "Mg6Mo12Sc54H8O91Te24", "method": "A stack is periodic, with one perfect trigonal prismatic sheet of 12 formula units between the two faces of a film of the insulator. The film was melted and quenched alone by the learned potential PET-MAD, with every mass set to 25 u, and four hydrogens on each face, which extra anions balance (two H₂O in an oxide). Restraints kept it within 21 Å, the anions apart, and each hydrogen on an anion near its face. That potential, with D3's dispersion, laid the sheet on the film and set the stack's height. Then r²SCAN+rVV10 relaxed its atoms for up to about eight steps at Γ, and r²SCAN at one other k-point lined up the sheet and the film's middle by the potentials at their atoms. The insulator's edges are medians over 6 cells of the glass alone, which PET-MAD quenched and r²SCAN relaxed. They are from PBE0 with 1/ε∞ of exact exchange, in one snapshot of PET-MAD's zero-point and 300 K vibrations. The sheet is cut from the 2H crystal, as r²SCAN+rVV10 relaxes that. Its edges are the free sheet's in HSE06, each moved as spin–orbit coupling moves r²SCAN's. The code is our DFT code, but for the crystal, the spin–orbit shifts and the glass's ε∞, which are VASP's.", "check_against_measurements": {"summary": "This method failed its check, against 20 barriers for holes by photoemission on MoS₂ and WS₂ of one or more layers. A change of insulator was 1.31 eV off (root mean square), where 0.5 was allowed and predicting no change gives 1.28. The values were 1.0 eV off, and the worst, one each of TiO₂ and ZnO, 2.5 eV. Three changes of channel on silica were 0.95 eV off, against 0.57. Six conduction edges by internal photoemission were from 0.4 eV too low to 1.4 eV too high. These figures are from before hydrogen was tethered to the anions in the melt. The channel's gap, which the barrier for electrons subtracts, is unchecked, as are the density, the permittivity and the bonds.", "properties": {}}, "caveats": ["The barriers rest on the dipoles of the film's faces, which the potential and the assumed amount of hydrogen set, and the standard errors leave that out. The potential feels no long-range field, and nothing keeps a film unpolarised. So a stack's barriers are for the film's middle, between faces whose own can differ by 2 eV. An insulator that is grown on a sheet may meet it quite differently, and its screening of the sheet's gap isn't included.", "A stack has a gap if r²SCAN gives it over 0.3 eV at its one k-point. The others are averaged in, and the mean is unsound if they are the majority.", "By our own rule, a cell is partly crystallised if its cations' strongest Bragg peak is over half a perfect crystal's. Glassy ones have 0.15 to 0.4 of it, and some lie between.", "The hybrid's gaps of these glasses can miss those of real films by about 2 eV either way. Silica's is 9.9 eV against a measured 8.9 (Afanas'ev and Stesmans, 2000).", "The quick quench leaves defects in some films, such as molecules of water, or silicon with under four anions."], "this_stack": {"electron_barrier_ev": 2.502, "hole_barrier_ev": 2.089, "r2scan_gap_at_one_k_point_ev": 1.494}, "mean_of_all_stacks": {"electron_barrier_ev": 2.63, "hole_barrier_ev": 1.961, "percent_with_a_gap": 100.0}, "partly_crystallised": false, "strongest_bragg_peak_of_the_cations": 0.287, "closest_pair_across_without_hydrogen": {"atoms": "Te–Mg", "angstrom": 2.97}, "hydrogens_on_no_anion": 0, "oxygens_with_two_or_more_hydrogens": 0, "quench_ps": 14.7, "structure_from_learned_potential": {"lattice_angstrom": [[12.271, 0.0, 0.0], [-6.135, 10.627, 0.0], [0.0, 0.0, 23.862]], "sites_fractional": [["Mo", 0.1201, 0.6668, 0.0672], ["Te", 0.7831, 0.3314, 0.9926], ["Te", 0.7871, 0.3341, 0.1415], ["Mo", 0.2871, 0.0003, 0.0663], ["Te", 0.9544, 0.667, 0.9918], ["Te", 0.9525, 0.6664, 0.1422], ["Mo", 0.1185, 0.1669, 0.0655], ["Te", 0.787, 0.8347, 0.9912], ["Te", 0.786, 0.8338, 0.1425], ["Mo", 0.2852, 0.4999, 0.0659], ["Te", 0.9509, 0.1656, 0.9904], ["Te", 0.9536, 0.1667, 0.1417], ["Mo", 0.4511, 0.8327, 0.0677], ["Te", 0.1181, 0.4996, 0.991], ["Te", 0.1186, 0.499, 0.1422], ["Mo", 0.452, 0.3336, 0.0649], ["Te", 0.1193, 0.9988, 0.9912], ["Te", 0.1206, 0.0015, 0.1412], ["Mo", 0.6197, 0.6686, 0.0662], ["Te", 0.2846, 0.3333, 0.9903], ["Te", 0.2851, 0.3327, 0.1402], ["Mo", 0.7861, 0.0004, 0.067], ["Te", 0.4517, 0.6679, 0.9915], ["Te", 0.4522, 0.6656, 0.142], ["Mo", 0.6177, 0.1663, 0.0676], ["Te", 0.2862, 0.8322, 0.9917], ["Te", 0.2859, 0.8344, 0.1429], ["Mo", 0.787, 0.5006, 0.0663], ["Te", 0.4527, 0.1657, 0.9903], ["Te", 0.4515, 0.1688, 0.1406], ["Mo", 0.9523, 0.8332, 0.0671], ["Te", 0.6198, 0.5013, 0.9907], ["Te", 0.6198, 0.5009, 0.1402], ["Mo", 0.9525, 0.3325, 0.0663], ["Te", 0.6165, 0.999, 0.993], ["Te", 0.6192, 0.999, 0.1423], ["Sc", 0.8165, 0.928, 0.7027], ["O", 0.4673, 0.1583, 0.5811], ["Sc", 0.2738, 0.1168, 0.4032], ["O", 0.8967, 0.6592, 0.7367], ["Sc", 0.2879, 0.0339, 0.5857], ["Sc", 0.0396, 0.2095, 0.4099], ["Mg", 0.3452, 0.734, 0.7981], ["O", 0.5954, 0.2917, 0.3554], ["O", 0.2366, 0.0508, 0.7816], ["Sc", 0.271, 0.797, 0.6282], ["O", 0.0133, 0.9794, 0.6889], ["Sc", 0.6132, 0.5153, 0.5561], ["O", 0.3251, 0.2829, 0.7244], ["O", 0.7149, 0.8968, 0.5175], ["Sc", 0.3783, 0.584, 0.5613], ["Sc", 0.5548, 0.2727, 0.6513], ["Sc", 0.2771, 0.5898, 0.6959], ["O", 0.7023, 0.5459, 0.2997], ["Sc", 0.7603, 0.8602, 0.4337], ["O", 0.7327, 0.2182, 0.4607], ["O", 0.3376, 0.2855, 0.4346], ["O", 0.4869, 0.4567, 0.4966], ["Sc", 0.8005, 0.1363, 0.6257], ["O", 0.5505, 0.19, 0.8504], ["O", 0.3949, 0.6266, 0.391], ["O", 0.4973, 0.3849, 0.6155], ["Sc", 0.9837, 0.8621, 0.3609], ["O", 0.0996, 0.4959, 0.7163], ["O", 0.4239, 0.8394, 0.336], ["O", 0.303, 0.9702, 0.659], ["O", 0.1888, 0.371, 0.3738], ["O", 0.3372, 0.0273, 0.2672], ["Sc", 0.8753, 0.4105, 0.4723], ["O", 0.3142, 0.1859, 0.3272], ["O", 0.5784, 0.2916, 0.7372], ["O", 0.4372, 0.3659, 0.8269], ["O", 0.2361, 0.5133, 0.492], ["Sc", 0.8257, 0.1268, 0.4973], ["Sc", 0.7499, 0.3343, 0.8359], ["O", 0.7342, 0.4137, 0.6622], ["Sc", 0.3356, 0.4607, 0.4265], ["O", 0.0063, 0.4612, 0.5423], ["Sc", 0.7583, 0.2749, 0.7143], ["Sc", 0.4772, 0.2142, 0.2881], ["O", 0.893, 0.3221, 0.6517], ["Sc", 0.7714, 0.8156, 0.5737], ["O", 0.7132, 0.476, 0.8303], ["O", 0.9026, 0.0475, 0.4519], ["Mg", 0.6254, 0.8026, 0.7985], ["Sc", 0.3012, 0.9229, 0.4688], ["O", 0.4655, 0.8818, 0.6137], ["O", 0.1182, 0.755, 0.69], ["O", 0.386, 0.0313, 0.3923], ["O", 0.7802, 0.0376, 0.266], ["O", 0.481, 0.9711, 0.4812], ["O", 0.0036, 0.6402, 0.4801], ["O", 0.8227, 0.9786, 0.6212], ["Sc", 0.1378, 0.146, 0.7357], ["O", 0.9174, 0.6649, 0.3653], ["O", 0.1676, 0.6201, 0.3319], ["Sc", 0.1652, 0.6282, 0.5174], ["Sc", 0.0266, 0.0827, 0.613], ["O", 0.5911, 0.5569, 0.7373], ["Sc", 0.5427, 0.3797, 0.4233], ["O", 0.6341, 0.1294, 0.6653], ["O", 0.1181, 0.2396, 0.6661], ["O", 0.0464, 0.2105, 0.7778], ["O", 0.4593, 0.4549, 0.3645], ["O", 0.8232, 0.9084, 0.3505], ["Sc", 0.6114, 0.2039, 0.5269], ["Sc", 0.7793, 0.1924, 0.2952], ["O", 0.9509, 0.6542, 0.6064], ["Sc", 0.8593, 0.1131, 0.7968], ["O", 0.5836, 0.6569, 0.8499], ["O", 0.0902, 0.0627, 0.3948], ["O", 0.7443, 0.0655, 0.8703], ["O", 0.5495, 0.7257, 0.2971], ["O", 0.7801, 0.7571, 0.6592], ["O", 0.7415, 0.4636, 0.4311], ["O", 0.7443, 0.3837, 0.5463], ["Sc", 0.0947, 0.3456, 0.5302], ["O", 0.3443, 0.7783, 0.708], ["Sc", 0.2613, 0.8947, 0.7412], ["Sc", 0.0436, 0.4265, 0.3351], ["O", 0.8957, 0.3525, 0.8778], ["O", 0.4449, 0.7332, 0.5099], ["Sc", 0.8794, 0.4597, 0.6056], ["Sc", 0.5563, 0.9069, 0.5418], ["O", 0.8767, 0.3868, 0.2985], ["Sc", 0.282, 0.3293, 0.3054], ["O", 0.8038, 0.9334, 0.7866], ["Sc", 0.4107, 0.4589, 0.7643], ["Sc", 0.3145, 0.2663, 0.5185], ["O", 0.4487, 0.0031, 0.7604], ["Sc", 0.959, 0.7685, 0.6727], ["O", 0.6215, 0.191, 0.2508], ["O", 0.9373, 0.8359, 0.4516], ["O", 0.6899, 0.0967, 0.5564], ["O", 0.8486, 0.121, 0.7091], ["O", 0.2352, 0.0457, 0.4904], ["O", 0.1354, 0.2143, 0.4918], ["O", 0.3464, 0.5807, 0.7718], ["Sc", 0.0804, 0.6712, 0.3942], ["Sc", 0.3563, 0.658, 0.3153], ["O", 0.1865, 0.7416, 0.7951], ["Sc", 0.3105, 0.9097, 0.3279], ["Sc", 0.5855, 0.66, 0.6739], ["O", 0.2513, 0.6286, 0.5987], ["Sc", 0.9443, 0.0568, 0.295], ["O", 0.2481, 0.7463, 0.4458], ["O", 0.2272, 0.1551, 0.5953], ["O", 0.6102, 0.8251, 0.7086], ["O", 0.1302, 0.1906, 0.2693], ["Sc", 0.0426, 0.0133, 0.4807], ["O", 0.9504, 0.1847, 0.5682], ["Mg", 0.0211, 0.3077, 0.7056], ["O", 0.2128, 0.8381, 0.5508], ["Sc", 0.7291, 0.5008, 0.7459], ["O", 0.7277, 0.1767, 0.7873], ["O", 0.6857, 0.6745, 0.4132], ["Sc", 0.5791, 0.1419, 0.4063], ["O", 0.9485, 0.217, 0.3387], ["O", 0.6547, 0.0827, 0.3489], ["O", 0.8549, 0.4294, 0.7645], ["Sc", 0.4442, 0.2171, 0.7948], ["Sc", 0.5709, 0.0407, 0.8273], ["O", 0.9718, 0.2929, 0.464], ["O", 0.7843, 0.6682, 0.5303], ["Sc", 0.0368, 0.6087, 0.7506], ["O", 0.5135, 0.2277, 0.4655], ["Sc", 0.4374, 0.7852, 0.4303], ["Mg", 0.8191, 0.6467, 0.4424], ["O", 0.0179, 0.9363, 0.2857], ["O", 0.578, 0.653, 0.5868], ["Sc", 0.8012, 0.4707, 0.3492], ["O", 0.1541, 0.8638, 0.3749], ["O", 0.2695, 0.4845, 0.2704], ["O", 0.2767, 0.3884, 0.5667], ["Sc", 0.312, 0.3341, 0.6422], ["O", 0.5087, 0.8542, 0.8267], ["Sc", 0.5218, 0.9426, 0.6923], ["O", 0.438, 0.3447, 0.253], ["O", 0.3861, 0.5233, 0.6655], ["O", 0.9631, 0.474, 0.3965], ["O", 0.6171, 0.8778, 0.4093], ["Mg", 0.1897, 0.0642, 0.2697], ["Sc", 0.9785, 0.7498, 0.5358], ["Sc", 0.6002, 0.6201, 0.3415], ["Mg", 0.5873, 0.5016, 0.8617], ["O", 0.9851, 0.9206, 0.5624], ["Sc", 0.6455, 0.911, 0.3262], ["H", 0.5057, 0.4205, 0.2371], ["H", 0.7658, 0.6073, 0.2752], ["H", 0.5795, 0.113, 0.2303], ["H", 0.2603, 0.482, 0.2305], ["H", 0.5357, 0.6715, 0.878], ["H", 0.1926, 0.0134, 0.8161], ["H", 0.7371, 0.9972, 0.8928], ["H", 0.8847, 0.2769, 0.8952]]}, "structure_after_r2scan": {"lattice_angstrom": [[12.271, 0.0, 0.0], [-6.135, 10.627, 0.0], [0.0, 0.0, 23.862]], "sites_fractional": [["Mo", 0.0851, 0.6819, 0.0581], ["Te", 0.7528, 0.3347, 0.9795], ["Te", 0.7538, 0.3364, 0.1353], ["Mo", 0.2661, 0.0004, 0.0585], ["Te", 0.9195, 0.6697, 0.9794], ["Te", 0.9174, 0.6669, 0.1366], ["Mo", 0.0866, 0.1815, 0.0591], ["Te", 0.7525, 0.8356, 0.9803], ["Te", 0.751, 0.8346, 0.1374], ["Mo", 0.2664, 0.5008, 0.0581], ["Te", 0.9195, 0.1661, 0.9816], ["Te", 0.9186, 0.1688, 0.1365], ["Mo", 0.4025, 0.82, 0.0585], ["Te", 0.0871, 0.5025, 0.9883], ["Te", 0.0862, 0.5013, 0.1277], ["Mo", 0.404, 0.32, 0.0576], ["Te", 0.0859, 0.001, 0.9893], ["Te", 0.0864, 0.0012, 0.1285], ["Mo", 0.5856, 0.683, 0.0578], ["Te", 0.2501, 0.333, 0.9795], ["Te", 0.2534, 0.3344, 0.1366], ["Mo", 0.7635, 0.0003, 0.0588], ["Te", 0.4176, 0.6681, 0.9799], ["Te", 0.4194, 0.6685, 0.1363], ["Mo", 0.5854, 0.1821, 0.0575], ["Te", 0.2512, 0.8343, 0.9796], ["Te", 0.2507, 0.8337, 0.1372], ["Mo", 0.7669, 0.5024, 0.057], ["Te", 0.4173, 0.1668, 0.9794], ["Te", 0.4201, 0.1691, 0.1356], ["Mo", 0.9043, 0.8206, 0.0587], ["Te", 0.5848, 0.501, 0.9894], ["Te", 0.5855, 0.5014, 0.1267], ["Mo", 0.9067, 0.3222, 0.0574], ["Te", 0.5815, 0.9997, 0.9893], ["Te", 0.5833, 0.0007, 0.1277], ["Sc", 0.8263, 0.934, 0.707], ["O", 0.473, 0.158, 0.5827], ["Sc", 0.2835, 0.1198, 0.4061], ["O", 0.9005, 0.652, 0.7378], ["Sc", 0.2937, 0.0341, 0.5886], ["Sc", 0.0478, 0.2083, 0.4117], ["Mg", 0.3456, 0.7249, 0.7989], ["O", 0.604, 0.2921, 0.3569], ["O", 0.2432, 0.0512, 0.7841], ["Sc", 0.2755, 0.7968, 0.6308], ["O", 0.021, 0.9831, 0.6919], ["Sc", 0.628, 0.5138, 0.5591], ["O", 0.334, 0.2915, 0.7271], ["O", 0.725, 0.8998, 0.5204], ["Sc", 0.39, 0.5857, 0.5667], ["Sc", 0.5629, 0.2705, 0.6541], ["Sc", 0.2831, 0.5886, 0.6959], ["O", 0.7007, 0.5444, 0.3024], ["Sc", 0.7692, 0.8617, 0.4363], ["O", 0.7402, 0.2203, 0.4628], ["O", 0.3444, 0.288, 0.4376], ["O", 0.502, 0.4532, 0.5001], ["Sc", 0.8087, 0.1377, 0.6273], ["O", 0.5578, 0.1863, 0.8547], ["O", 0.4104, 0.6276, 0.3925], ["O", 0.5047, 0.3837, 0.6181], ["Sc", 0.9909, 0.862, 0.362], ["O", 0.1061, 0.4952, 0.7176], ["O", 0.4269, 0.8369, 0.3404], ["O", 0.3104, 0.9704, 0.6622], ["O", 0.196, 0.372, 0.3737], ["O", 0.3453, 0.031, 0.2684], ["Sc", 0.8816, 0.4129, 0.4744], ["O", 0.3239, 0.1884, 0.3297], ["O", 0.5855, 0.2879, 0.7402], ["O", 0.4464, 0.358, 0.8313], ["O", 0.2424, 0.5128, 0.4924], ["Sc", 0.8337, 0.1277, 0.4991], ["Sc", 0.7565, 0.3235, 0.8386], ["O", 0.741, 0.4122, 0.6653], ["Sc", 0.3388, 0.4599, 0.4281], ["O", 0.0124, 0.4622, 0.5438], ["Sc", 0.7645, 0.267, 0.7168], ["Sc", 0.4854, 0.2174, 0.2895], ["O", 0.8997, 0.3228, 0.6523], ["Sc", 0.7808, 0.8167, 0.5766], ["O", 0.7232, 0.4692, 0.8345], ["O", 0.9116, 0.0485, 0.4541], ["Mg", 0.6306, 0.8027, 0.7992], ["Sc", 0.3118, 0.9249, 0.4721], ["O", 0.4721, 0.8803, 0.6167], ["O", 0.1243, 0.7548, 0.6923], ["O", 0.3926, 0.0316, 0.3951], ["O", 0.7886, 0.0388, 0.2664], ["O", 0.4911, 0.9718, 0.4828], ["O", 0.011, 0.6419, 0.481], ["O", 0.831, 0.9819, 0.6251], ["Sc", 0.1473, 0.1499, 0.7384], ["O", 0.9233, 0.6648, 0.3667], ["O", 0.1728, 0.6108, 0.3352], ["Sc", 0.175, 0.6273, 0.5192], ["Sc", 0.0356, 0.0845, 0.6158], ["O", 0.5971, 0.5495, 0.7363], ["Sc", 0.5503, 0.3812, 0.426], ["O", 0.6374, 0.1287, 0.6665], ["O", 0.1264, 0.2423, 0.668], ["O", 0.0528, 0.2079, 0.7806], ["O", 0.4665, 0.4524, 0.3668], ["O", 0.8316, 0.9113, 0.3525], ["Sc", 0.6178, 0.2055, 0.5288], ["Sc", 0.7822, 0.191, 0.2944], ["O", 0.9571, 0.6553, 0.6089], ["Sc", 0.8652, 0.1212, 0.8048], ["O", 0.5751, 0.6386, 0.8432], ["O", 0.0994, 0.0641, 0.3966], ["O", 0.7317, 0.042, 0.8724], ["O", 0.558, 0.731, 0.2993], ["O", 0.7897, 0.7618, 0.663], ["O", 0.7481, 0.4648, 0.4334], ["O", 0.7474, 0.3876, 0.5491], ["Sc", 0.1023, 0.3457, 0.5317], ["O", 0.3495, 0.7775, 0.7106], ["Sc", 0.2652, 0.8919, 0.7445], ["Sc", 0.0424, 0.4202, 0.3396], ["O", 0.9005, 0.2938, 0.8621], ["O", 0.4518, 0.7333, 0.5131], ["Sc", 0.886, 0.4602, 0.6082], ["Sc", 0.5642, 0.9082, 0.5446], ["O", 0.8794, 0.3843, 0.3008], ["Sc", 0.2933, 0.3326, 0.3063], ["O", 0.8089, 0.9375, 0.7903], ["Sc", 0.4239, 0.4593, 0.7715], ["Sc", 0.3251, 0.2684, 0.5216], ["O", 0.4512, 0.0031, 0.7641], ["Sc", 0.9639, 0.7675, 0.6754], ["O", 0.6259, 0.1906, 0.2495], ["O", 0.9465, 0.8384, 0.4528], ["O", 0.6978, 0.099, 0.5583], ["O", 0.8537, 0.1298, 0.7134], ["O", 0.2432, 0.0469, 0.4926], ["O", 0.1438, 0.2156, 0.4938], ["O", 0.3499, 0.5741, 0.7713], ["Sc", 0.0874, 0.6712, 0.3955], ["Sc", 0.3624, 0.6582, 0.3178], ["O", 0.1885, 0.735, 0.7974], ["Sc", 0.32, 0.9137, 0.33], ["Sc", 0.5951, 0.6615, 0.6759], ["O", 0.2564, 0.6294, 0.6004], ["Sc", 0.9524, 0.0589, 0.2963], ["O", 0.2563, 0.7486, 0.4478], ["O", 0.2367, 0.1586, 0.5982], ["O", 0.6179, 0.8265, 0.7113], ["O", 0.1399, 0.1929, 0.2708], ["Sc", 0.0521, 0.015, 0.4829], ["O", 0.9579, 0.185, 0.5696], ["Mg", 0.0268, 0.3065, 0.7082], ["O", 0.2213, 0.8407, 0.5535], ["Sc", 0.7335, 0.4932, 0.7485], ["O", 0.7219, 0.166, 0.7893], ["O", 0.6941, 0.6763, 0.4162], ["Sc", 0.5872, 0.142, 0.4082], ["O", 0.9535, 0.2149, 0.3407], ["O", 0.6584, 0.0819, 0.3486], ["O", 0.8604, 0.4215, 0.7674], ["Sc", 0.452, 0.2091, 0.7976], ["Sc", 0.5706, 0.0315, 0.8316], ["O", 0.9804, 0.2938, 0.465], ["O", 0.7959, 0.6713, 0.5325], ["Sc", 0.0413, 0.6054, 0.7515], ["O", 0.5188, 0.2255, 0.4665], ["Sc", 0.446, 0.7852, 0.4327], ["Mg", 0.8282, 0.6485, 0.4445], ["O", 0.0257, 0.9386, 0.287], ["O", 0.5925, 0.6551, 0.5889], ["Sc", 0.8046, 0.471, 0.3507], ["O", 0.1597, 0.8613, 0.3733], ["O", 0.303, 0.4946, 0.2688], ["O", 0.2861, 0.3907, 0.5675], ["Sc", 0.323, 0.3391, 0.6444], ["O", 0.5076, 0.8443, 0.8281], ["Sc", 0.5265, 0.9416, 0.6951], ["O", 0.4506, 0.3499, 0.2537], ["O", 0.3962, 0.5341, 0.6592], ["O", 0.9653, 0.4739, 0.3987], ["O", 0.6262, 0.8795, 0.4115], ["Mg", 0.1977, 0.0662, 0.2724], ["Sc", 0.9887, 0.7515, 0.5379], ["Sc", 0.6012, 0.623, 0.3462], ["Mg", 0.5964, 0.4944, 0.8651], ["O", 0.9948, 0.9226, 0.5648], ["Sc", 0.6573, 0.913, 0.3281], ["H", 0.5295, 0.4333, 0.2546], ["H", 0.7657, 0.6098, 0.2796], ["H", 0.58, 0.1131, 0.2286], ["H", 0.3196, 0.4977, 0.2292], ["H", 0.5206, 0.6499, 0.8689], ["H", 0.1995, 0.0185, 0.8192], ["H", 0.7187, 0.9654, 0.8896], ["H", 0.9784, 0.3442, 0.882]]}, "definitions": "The barrier for holes is the channel's valence edge less the insulator's, and that for electrons is the insulator's conduction edge less the channel's. By our own rule, the glass's valence edge passes over one filled level for every 20 anions, which in oxides usually puts it 0.2 to 0.7 eV under the highest, and with nitrogen can put it further. Its conduction edge passes over up to as many empty levels that are spread over fewer than ten atoms.", "run_times": ["r²SCAN and HSE06 on the channel in our DFT code, 2 runs (3 to 12 atoms): 17 to 235 s each on 16 vCPUs (AMD EPYC, Intel Xeon).", "melt, quench and vibrations of the glass with PET-MAD, 6 runs (108 atoms): 917 to 2,908 s each on 4 vCPUs (AMD EPYC, Intel Xeon).", "r²SCAN relaxation of the glass in our DFT code, 6 runs (108 atoms): 104 to 347 s each on 16 vCPUs (AMD EPYC, Intel Xeon).", "levels of the glass in our DFT code, once with HSE06 and twice with dielectric-dependent PBE0, 6 runs (108 atoms): 238 to 462 s each on 16 vCPUs (AMD EPYC).", "melt and quench of the film with PET-MAD, 16 runs (159 atoms): 1,037 to 3,453 s each on 4 vCPUs (AMD EPYC, Intel Xeon).", "relaxation of the sheet on the film with PET-MAD and D3, 16 runs (195 atoms): 449 to 844 s each on 4 vCPUs (AMD EPYC).", "r²SCAN+rVV10 relaxation of the stack in our DFT code, 15 runs (195 atoms): 122 to 194 s each on 16 vCPUs (AMD EPYC).", "r²SCAN+rVV10 relaxation of the stack in our DFT code, with no result as it stopped with an error, 2 runs: 103 to 145 s each on 16 vCPUs (AMD EPYC)."]}